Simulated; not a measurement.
{"formula": "V10Ge3Si3", "space_group": "Fmm2", "property": "relaxed structure and formation energy", "method": {"name": "r²SCAN", "program": "dft", "known_error": "On magnetic metals in our tests, it missed measured formation enthalpies by 0.08 eV per atom and volumes by 2% on average. Its competing phases and elements may have used any of our builds. Put on one zero, their energies agreed within 0.13 meV per atom in nine of ten, but about one magnetic run in fifty ended in another state."}, "notes": ["A learned potential took the relaxation's first steps, and DFT finished it. No distortion of lower symmetry was looked for, except any that an order of spins or orbitals brings, so the crystal may be unstable against one.", "The hull is built from a list of measured and predicted phases of these elements, in the same method. Most of those were relaxed by a learned potential and then loosely by DFT, which in a few left the potential's cell as it was.", "In our tests the cohesive energies of 22 transition metals missed by 0.4 eV per atom on average, and a compound carries its elements' errors in proportion.", "The states at the Fermi level are averaged over about 0.1 eV.", "A label such as V1 counts that element's sites, in the structure's order.", "The formation energy is relative to bcc V, diamond Ge and diamond Si.", "The relaxed crystal is itself among the listed phases, one from the Materials Project."], "caution": "Some of these results are doubtful; see the notes after them.", "values": {"formation_energy_eV_per_atom": -0.5, "energy_above_hull_meV_per_atom": 37, "cohesive_energy_eV_per_atom": 5.02, "band_gap_eV": 0.0, "states_at_fermi_level_per_eV_per_atom": 0.39, "unenhanced_sommerfeld_coefficient_mJ_per_K2_per_mol_of_atoms": 0.92, "density_g_per_cm3": 6.31, "volume_Å3_per_atom": 13.36, "magnetic_order": "antiferromagnetic", "kind_of_order_is_decided_in_this_method": true, "net_moment_μB_per_formula_unit": 0.0, "dimensions_of_bonding": 3, "is_polar": true, "nearest_neighbours_Å": {"V–V": 2.37, "Ge–Ge": 2.39, "V–Si": 2.47, "V–Ge": 2.52}, "neighbours": {"V1 and V4": "3 Si at 2.47 to 2.72 Å, 3 Ge at 2.52 to 2.58 Å and 9 V at 2.58 to 3.29 Å", "V2": "2 Si at 2.48 and 2.53 Å, 4 Ge (2 at 2.57 and 2 at 2.73 Å) and 9 V at 2.61 to 3.24 Å", "V3": "4 Si (1 at 2.49, 1 at 2.51 and 2 at 2.72 Å), 2 Ge at 2.58 Å and 9 V at 2.58 to 3.24 Å", "V5": "10 V (2 at 2.37 to 2.41 and 8 at 2.87 to 2.95 Å), 3 Si at 2.50 Å and 1 Ge at 2.54 Å", "Ge1": "10 V at 2.52 to 2.73 Å", "Ge2": "2 Ge at 2.39 Å and 8 V (2 at 2.57 and 6 at 2.58 Å)", "Si1 and Si2": "10 V at 2.47 to 2.72 Å"}, "shortest_distances_of_other_pairs_Å": {"Si–Si": 3.3, "Ge–Si": 3.3}, "lowest_mixture_of_other_formulas": [{"formula": "V5Ge2Si", "space_group": "I4/mcm", "share_of_atoms": 0.75, "formation_energy_eV_per_atom": -0.508, "structure_is_by_analogy": true}, {"formula": "V5Si3", "space_group": "I4/mcm", "share_of_atoms": 0.25, "formation_energy_eV_per_atom": -0.622, "structure_is_from": "the Materials Project"}], "energy_above_that_mixture_meV_per_atom": 37}, "structure": {"cell": {"a": 4.781, "b": 13.345, "c": 13.398}, "sites": [["V", "8c", 0, 0.0977, 0], ["V", "8c", 0, 0.098, 0.3444], ["V", "8c", 0, 0.1737, 0.5745], ["V", "8c", 0, 0.1756, 0.7674], ["V", "8d", 0.248, 0, 0.1688], ["Ge", "4a", 0, 0, 0.8361], ["Ge", "8b", 0.25, 0.25, 0.4214], ["Si", "4a", 0, 0, 0.5057], ["Si", "8c", 0, 0.165, 0.1715]], "relaxed_in": "r²SCAN", "before_relaxation": {"source": "a calculated one from the Materials Project", "space_group": "Fmm2", "cell": {"a": 4.776, "b": 13.312, "c": 13.368}, "sites": [["V", "8c", 0, 0.0977, 0], ["V", "8c", 0, 0.0979, 0.3434], ["V", "8c", 0, 0.1734, 0.574], ["V", "8c", 0, 0.175, 0.767], ["V", "8d", 0.248, 0, 0.1687], ["Ge", "4a", 0, 0, 0.8364], ["Ge", "8b", 0.25, 0.25, 0.4208], ["Si", "4a", 0, 0, 0.505], ["Si", "8c", 0, 0.1654, 0.1711]]}}, "notes_on_the_results": {"notes": ["Learned potentials relaxed some other structures of this formula and put them higher, and DFT didn't calculate them, so one may still be lower. The nearest is in space group P-62m, and is estimated to lie about 30 meV per atom higher.", "Only some starts reach its moments, and DFT often gives such a metal moments that the real one lacks, so this one's may not be real."]}, "run_times": {"relaxation_and_ground_state": ["r²SCAN single point, 19 runs: from 15 s (16 atoms, 160 k-points, light settings) to 7.4 min (32 atoms, 80 k-points, spin-polarised, light settings) on 4 vCPUs, summing to 43 min.", "r²SCAN single point, 10 runs (16 atoms): from 11 s (160 k-points, spin-polarised, light settings) to 37 s (648 k-points) on 16 vCPUs, summing to 3.2 min.", "r²SCAN relaxation, 2 runs (16 atoms, 192 k-points, 6 steps): 39 s and 4.5 min (spin-polarised) on 4 vCPUs (Intel Xeon).", "r²SCAN relaxation (16 atoms, 192 k-points, 5 steps): 4 s on one H100 GPU.", "r²SCAN single point (16 atoms, 160 k-points, spin-polarised, light settings): 2.9 min on 16 vCPUs (AMD EPYC).", "r²SCAN single point, 3 runs (16 atoms, spin-polarised): from 4.6 min (160 k-points, light settings) to 23 min (648 k-points) on 4 vCPUs (AMD EPYC 9R45), summing to 32 min.", "r²SCAN single point (16 atoms, 160 k-points, spin-polarised, light settings): 37 s on one H100 GPU.", "r²SCAN single point with band energies (16 atoms, 648 k-points, bands at 309 k-points, spin-polarised): 1.7 min on 16 vCPUs (AMD EPYC).", "Together these used 7.5 vCPU-hours and 41 s of an H100."]}}